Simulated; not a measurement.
{"formula": "K2CdHBr5", "space_group": "Cmc2_1", "property": "refractive index and optical absorption", "method": {"name": "r²SCAN+rVV10 by independent particles, moved to HSE06's gap, without excitons, local fields, phonons or spin–orbit coupling", "program": "dft", "known_error": "In our tests on 54 crystals with direct gaps over 1.2 eV, it missed the refractive index measured below the gap by 3% on average, while Abbe numbers were about a quarter too high, and absorption near the edge was often only half the measured."}, "notes": ["The onsets share the error of HSE06's gap. In our tests on 31 oxides and halides of Zn, Cd, Ga, In, Ge, Sn or Sb, HSE06's gap was nearly always narrower than the measured one, by 0.55 eV on average.", "The remaining notes are on the crystal's structure and ground state.", "The gap of a halide in r²SCAN+rVV10 is typically 25 to 35% too narrow, by our tests."], "caution": "Some of these results are doubtful; see the notes after them.", "structure": {"cell": {"a": 4.299, "b": 18.304, "c": 12.833}, "sites": [["K", "4a", 0, 0.1237, 0], ["K", "4a", 0, 0.1371, 0.3539], ["Cd", "4a", 0, 0.1812, 0.672], ["H", "4a", 0, 0.478, 0.3027], ["Br", "4a", 0, 0.0356, 0.6638], ["Br", "4a", 0, 0.306, 0.0263], ["Br", "4a", 0, 0.3136, 0.3209], ["Br", "4a", 0, 0.3322, 0.6752], ["Br", "4a", 0, 0.4946, 0.9088]], "relaxed_in": "r²SCAN+rVV10", "starting_structure": "a calculated one from the Alexandria database"}, "values": {"refractive_index_at_long_wavelengths": 1.81, "electronic_permittivity": 3.27, "refractive_index_at_589_nm": 1.85, "birefringence_at_long_wavelengths": 0.004, "birefringence_at_589_nm": 0.005, "abbe_number": 28, "onset_of_direct_absorption_at_1_per_μm_eV": 4.28, "onset_above_band_gap_eV": 0.32, "onset_of_direct_absorption_at_10_per_μm_eV": 4.99, "direct_absorption_at_589_nm_per_μm": 0, "efficiency_of_an_ideal_solar_cell_0.5_μm_thick_by_direct_absorption_percent": 0.0}, "ground_state": {"method": "r²SCAN+rVV10", "program": "dft", "energy_above_hull_meV_per_atom": 35, "magnetic_order": "none"}, "notes_on_the_results": {"notes": ["Every transition is moved up by 0.67 eV, which makes the least direct gap 3.96 eV, as in HSE06. That is also its band gap.", "The transition across r²SCAN+rVV10's least direct gap, at Γ, is weak: its Kane energy 2|p|²/m is 0.59 eV, as a mean over polarisations (1.8 along a, 0.00 along b and 0.00 along c). The first transition at that point whose mean Kane energy is 1 eV or more lies 0.38 eV higher.", "Direct absorption that is under 1 per μm, but can still matter in a thick piece, begins at the least direct gap of 3.96 eV.", "Some polarisation reaches 1 per μm at 4.02 eV, and at 4.34 eV all of them do, a spread of 0.31 eV. By axis, it is first reached at 4.02 eV along a, 4.34 eV along b and 4.30 eV along c.", "Up to 11 eV, the mean ε₂, smoothed by 0.1 eV, has peaks of 2.9 at 6.4 eV and 3.9 at 9.4 eV.", "Spin–orbit coupling, which is left out, narrows the band gap by 0.08 eV, and may move the onsets by as much."]}, "run_times": {"this_property": ["HSE06 single point with band energies (18 atoms, 10 k-points, bands at 5 k-points): 25 s on 16 vCPUs (Intel Xeon).", "r²SCAN+rVV10 single point with independent-particle optics (18 atoms, 40 k-points, 20-point k-mesh for the optics, 164 bands, k·p interpolation between the k-points): 3.4 min on 4 vCPUs (Intel Xeon).", "r²SCAN+rVV10 single point with independent-particle optics (18 atoms, 40 k-points, 1 k-point for the optics, 39 empty bands): 1.7 min on 4 vCPUs (Intel Xeon).", "Together these used 27 vCPU-minutes."]}}